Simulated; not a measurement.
{"material": "In(101) on LiYF₄(112) (scheelite structure)", "family": "metal films on oxides and halides", "design": {"metal": "In(101)", "substrate": "LiYF4(112)"}, "interface": "In(101) on LiYF₄(112) (scheelite structure)", "metal_structure": "body-centred tetragonal", "model": "A clean film on a clean face, at 0 K. It is strained to a common cell with at least six of its atoms to a layer, and never to a smaller one or a multiple of that, even where the two lattices match, so it usually meets the face at many different sites. The work of adhesion is the work to part them, or twice the metal's surface energy if that is less. The contact angle follows from it by the Young–Dupré equation.", "method": "r²SCAN+rVV10 with PAW at 450 eV, in the DFT code. The learned potential PET-MAD searched for the face's reconstruction and the film's placing, and DFT relaxed the lowest that it found, with the ceramic's lower half held and the film's outer layers rigid. There is no dipole correction. Each material's crystal and surface energy, and an insulator's band edges, were calculated once beforehand, and aren't among this design's timed runs.", "check_against_measurements": {"summary": "The work of adhesion was compared with published wetting, mostly read at second hand (Harding 1970, Ogino 1973, Li 1992, Gladkikh 2015, and others). Nearly all is of liquid drops, whose works were divided by 0.78, the median ratio of the liquids' measured tensions to the calculated surface energies. On 46 pairs, changes were 0.73 J/m² off, against 0.84 for predicting none, but changes of substrate alone were no better than predicting none, and Fe, Co and Ni on silica came out about 1 J/m² too low. So the least change is supported only for a change of metal. A single contact angle, fitted to all pairs, does better, at 0.60. Pairs that reacted in the laboratory were left out, though some are allowed here, such as Ti on MgO. The angle was not scored, and the height and the barrier are unchecked. Three pairs that were found later, on Y₂O₃ and BaTiO₃, were missed by 0.4 to 0.6 J/m², and leave those figures nearly as they are. Only 16 of the listed crystals were compared, so the rest are unchecked, as are films of Sb, Bi and compounds.", "properties": {"work of adhesion": {"bar": "missed, with an error in a change of 0.73 J/m² where at most 0.45 was allowed, and 73% of signs right where 80% were needed", "least_change_taken_as_resolved": "0.8 J/m²"}}, "failed": {"a work of adhesion's change between two substrates": "an error in a change of 0.68 J/m², against a bar of 0.45 and 0.60 for predicting no change"}}, "work_of_adhesion_J_per_m2": 0.3, "work_to_part_J_per_m2": 0.3, "work_to_part_before_sides_relax_J_per_m2": 0.33, "work_to_part_by_PET_MAD_J_per_m2": 0.18, "given_back_as_sides_relax_J_per_m2": {"film": 0.01, "ceramic": 0.02}, "contact_angle_degrees": 114, "metal_surface_energy_J_per_m2": 0.52, "ceramic_surface_energy_mean_of_both_faces_J_per_m2": 0.75, "first_layer_above_highest_ceramic_atom_angstrom": 2.6, "first_layer_to_nearest_ceramic_atom": {"In–F": {"least_angstrom": 2.77, "mean_angstrom": 3.17, "film_atoms": 10, "film_atoms_near_the_least": 5, "near_means_within_angstrom": 0.35}, "In–Li": {"least_angstrom": 3.77, "mean_angstrom": 4.24, "film_atoms": 10, "film_atoms_near_the_least": 6, "near_means_within_angstrom": 0.35}, "In–Y": {"least_angstrom": 3.85, "mean_angstrom": 4.28, "film_atoms": 10, "film_atoms_near_the_least": 6, "near_means_within_angstrom": 0.35}}, "in_the_top_angstrom_of_a_cell_of_the_bare_face": "4 F", "area_angstrom2": 93.8, "film_principal_strains": [0.0429, -0.0527], "angle_as_laid_between_film_shortest_in_plane_bond_and_face_shortest_repeat_degrees": 66.0, "k_mesh": [4, 2, 1], "electron_barrier_with_HSE06_edges_eV": 3.53, "ceramic_HSE06_gap_on_its_mesh_eV": 10.41, "barrier_range_over_the_middle_atoms_eV": 0.55, "barrier_definition": "The bulk's HSE06 conduction edge, lined up on the electrostatic potential at the slab's middle atoms, less the slab's r²SCAN+rVV10 Fermi level. The range is the span of those atoms' line-ups. That span is between single sites of a thin, relaxed slab, and isn't the mean's error. In 173 test designs the innermost atoms alone moved the mean by at most about 0.25 eV.", "bulk_HSE06_and_r2SCAN_edges_seconds_on_16_CPUs": 134, "crystals": ["LiYF₄ is indexed in I41/a, with a = 5.135 Å, c = 10.692 Å, as DFT relaxed it. It started from the Crystallography Open Database's entry 2001129, which PET-MAD relaxed first."], "structure_relaxed_by_PET_MAD": {"cell_angstrom": [[0.0, 6.462, 0.0], [-14.523, 0.0, 0.0], [0.0, 0.0, 30.126]], "elements": ["F", "F", "F", "F", "F", "F", "F", "F", "Li", "Li", "Li", "Li", "Y", "Y", "Y", "Y", "F", "F", "F", "F", "F", "F", "F", "F", "F", "F", "F", "F", "F", "F", "F", "F", "Li", "Li", "Li", "Li", "Y", "Y", "Y", "Y", "F", "F", "F", "F", "F", "F", "F", "F", "F", "F", "F", "F", "F", "F", "F", "F", "Li", "Li", "Li", "Li", "Y", "Y", "Y", "Y", "F", "F", "F", "F", "F", "F", "F", "F", "In", "In", "In", "In", "In", "In", "In", "In", "In", "In", "In", "In", "In", "In", "In", "In", "In", "In", "In", "In", "In", "In", "In", "In", "In", "In", "In", "In", "In", "In", "In", "In", "In", "In", "In", "In", "In", "In", "In", "In"], "positions_angstrom": [[-1.198, 0.809, 5.5], [-8.459, 0.809, 5.5], [-5.635, 1.029, 5.938], [-12.896, 1.029, 5.938], [-3.721, 5.167, 5.834], [-10.982, 5.167, 5.834], [-7.106, 4.51, 6.214], [-14.367, 4.51, 6.214], [-5.363, 5.692, 6.499], [-12.624, 5.692, 6.499], [-3.734, 2.269, 6.659], [-10.995, 2.269, 6.659], [-1.832, 5.529, 6.69], [-9.093, 5.529, 6.69], [-14.495, 2.245, 6.705], [-7.234, 2.245, 6.705], [-2.033, 3.228, 6.669], [-9.295, 3.228, 6.669], [-5.236, 2.961, 7.533], [-12.498, 2.961, 7.533], [-3.098, 0.779, 7.56], [-10.359, 0.779, 7.56], [-0.351, 0.409, 7.892], [-7.612, 0.409, 7.892], [-5.026, 5.452, 8.483], [-12.287, 5.452, 8.483], [-2.23, 5.169, 8.842], [-9.491, 5.169, 8.842], [-0.229, 3.07, 8.804], [-7.491, 3.07, 8.804], [-3.422, 2.619, 9.544], [-10.683, 2.619, 9.544], [-1.815, 3.574, 9.684], [-9.077, 3.574, 9.684], [0.0, 0.343, 9.683], [-7.261, 0.343, 9.683], [-5.446, 3.574, 9.684], [-12.707, 3.574, 9.684], [-3.631, 0.343, 9.683], [-10.892, 0.343, 9.683], [-5.659, 1.305, 9.858], [-12.92, 1.298, 9.899], [-1.591, 0.81, 10.624], [-8.852, 0.814, 10.624], [-6.846, 5.205, 10.557], [-14.119, 5.195, 10.56], [-4.054, 4.926, 10.909], [-11.331, 4.948, 10.924], [-1.488, 3.437, 11.524], [-8.718, 3.462, 11.524], [-5.944, 3.14, 11.846], [-13.236, 3.125, 11.849], [-3.87, 0.955, 11.877], [-11.099, 1.013, 11.912], [-7.034, 0.633, 12.742], [-14.353, 0.609, 12.754], [-5.396, 1.599, 12.688], [-12.749, 1.51, 12.549], [-3.699, 4.648, 12.795], [-10.945, 4.718, 12.82], [-1.896, 1.589, 12.718], [-9.084, 1.616, 12.721], [-14.549, 4.793, 12.682], [-7.228, 4.813, 12.682], [-2.041, 5.756, 13.101], [-9.246, 5.791, 13.128], [-5.313, 5.186, 13.633], [-12.628, 5.15, 13.626], [-3.453, 2.878, 13.538], [-10.536, 3.005, 13.612], [-0.63, 3.048, 13.908], [-7.77, 3.039, 13.892], [-18.612, 9.045, 16.309], [-13.199, 8.326, 16.615], [-15.744, 10.38, 16.481], [-19.133, 12.135, 16.2], [-21.526, 7.736, 16.518], [-10.396, 9.689, 16.149], [-12.836, 11.691, 16.276], [-16.155, 7.021, 16.484], [-22.031, 10.869, 16.679], [-9.947, 6.584, 16.43], [-20.854, 9.292, 19.24], [-15.143, 8.752, 19.223], [-18.021, 10.7, 19.171], [-20.882, 6.071, 19.252], [-9.332, 8.243, 19.159], [-12.222, 10.044, 19.21], [-15.097, 11.999, 19.217], [-18.025, 7.444, 19.161], [-9.368, 11.43, 19.206], [-12.172, 6.777, 19.208], [-19.869, 7.326, 21.927], [-14.06, 6.68, 21.927], [-16.964, 8.618, 21.927], [-19.869, 10.557, 21.927], [-8.251, 6.033, 21.927], [-11.155, 7.972, 21.927], [-14.06, 9.911, 21.927], [-16.964, 11.849, 21.927], [-8.251, 9.264, 21.927], [-11.155, 11.203, 21.927], [-18.995, 9.001, 24.626], [-13.186, 8.355, 24.626], [-16.09, 10.294, 24.626], [-18.995, 5.77, 24.626], [-21.899, 7.709, 24.626], [-10.281, 9.647, 24.626], [-13.186, 11.586, 24.626], [-16.09, 7.062, 24.626], [-21.899, 10.94, 24.626], [-10.281, 6.416, 24.626]]}, "structure_relaxed_by_DFT": {"cell_angstrom": [[0.0, 6.462, 0.0], [-14.523, 0.0, 0.0], [0.0, 0.0, 30.126]], "elements": ["F", "F", "F", "F", "F", "F", "F", "F", "Li", "Li", "Li", "Li", "Y", "Y", "Y", "Y", "F", "F", "F", "F", "F", "F", "F", "F", "F", "F", "F", "F", "F", "F", "F", "F", "Li", "Li", "Li", "Li", "Y", "Y", "Y", "Y", "F", "F", "F", "F", "F", "F", "F", "F", "F", "F", "F", "F", "F", "F", "F", "F", "Li", "Li", "Li", "Li", "Y", "Y", "Y", "Y", "F", "F", "F", "F", "F", "F", "F", "F", "In", "In", "In", "In", "In", "In", "In", "In", "In", "In", "In", "In", "In", "In", "In", "In", "In", "In", "In", "In", "In", "In", "In", "In", "In", "In", "In", "In", "In", "In", "In", "In", "In", "In", "In", "In", "In", "In", "In", "In"], "positions_angstrom": [[-1.198, 0.809, 5.5], [-8.459, 0.809, 5.5], [-5.635, 1.029, 5.938], [-12.896, 1.029, 5.938], [-3.721, 5.167, 5.834], [-10.982, 5.167, 5.834], [-7.106, 4.51, 6.214], [-14.367, 4.51, 6.214], [-5.363, 5.692, 6.499], [-12.624, 5.692, 6.499], [-3.734, 2.269, 6.659], [-10.995, 2.269, 6.659], [-1.832, 5.529, 6.69], [-9.093, 5.529, 6.69], [-14.495, 2.245, 6.705], [-7.234, 2.245, 6.705], [-2.033, 3.228, 6.669], [-9.295, 3.228, 6.669], [-5.236, 2.961, 7.533], [-12.498, 2.961, 7.533], [-3.098, 0.779, 7.56], [-10.359, 0.779, 7.56], [-0.351, 0.409, 7.892], [-7.612, 0.409, 7.892], [-5.026, 5.452, 8.483], [-12.287, 5.452, 8.483], [-2.23, 5.169, 8.842], [-9.491, 5.169, 8.842], [-0.229, 3.07, 8.804], [-7.491, 3.07, 8.804], [-3.422, 2.619, 9.544], [-10.683, 2.619, 9.544], [-1.815, 3.574, 9.684], [-9.077, 3.574, 9.684], [0.0, 0.343, 9.683], [-7.261, 0.343, 9.683], [-5.446, 3.574, 9.684], [-12.707, 3.574, 9.684], [-3.631, 0.343, 9.683], [-10.892, 0.343, 9.683], [-5.655, 1.308, 9.788], [-12.918, 1.302, 9.828], [-1.602, 0.815, 10.583], [-8.862, 0.824, 10.571], [-6.845, 5.205, 10.525], [-14.12, 5.192, 10.519], [-4.046, 4.927, 10.876], [-11.323, 4.943, 10.887], [-1.461, 3.43, 11.483], [-8.695, 3.453, 11.476], [-5.941, 3.137, 11.806], [-13.22, 3.126, 11.809], [-3.873, 0.962, 11.84], [-11.112, 1.009, 11.854], [-7.041, 0.662, 12.681], [-14.346, 0.634, 12.676], [-5.368, 1.64, 12.742], [-12.708, 1.552, 12.622], [-3.707, 4.681, 12.807], [-10.942, 4.717, 12.824], [-1.886, 1.603, 12.712], [-9.093, 1.632, 12.698], [-14.532, 4.808, 12.662], [-7.226, 4.83, 12.675], [-2.021, 5.772, 13.037], [-9.245, 5.804, 13.041], [-5.324, 5.212, 13.529], [-12.612, 5.193, 13.517], [-3.465, 2.896, 13.452], [-10.573, 2.991, 13.516], [-0.607, 3.064, 13.848], [-7.785, 3.055, 13.84], [-18.682, 9.074, 16.311], [-13.171, 8.383, 16.561], [-15.832, 10.456, 16.539], [-18.989, 12.2, 16.422], [-21.586, 7.732, 16.488], [-10.314, 9.756, 16.257], [-12.883, 11.682, 16.344], [-16.087, 7.151, 16.437], [-21.938, 10.893, 16.726], [-9.997, 6.586, 16.37], [-20.887, 9.18, 19.212], [-15.207, 8.746, 19.154], [-18.061, 10.609, 19.166], [-20.935, 5.974, 19.212], [-9.41, 8.305, 19.072], [-12.265, 9.996, 19.161], [-15.142, 12.002, 19.156], [-18.07, 7.349, 19.08], [-9.456, 11.49, 19.129], [-12.227, 6.758, 19.126], [-19.859, 7.337, 21.802], [-14.05, 6.691, 21.802], [-16.954, 8.63, 21.802], [-19.859, 10.568, 21.802], [-8.24, 6.045, 21.802], [-11.145, 7.983, 21.802], [-14.05, 9.922, 21.802], [-16.954, 11.861, 21.802], [-8.24, 9.276, 21.802], [-11.145, 11.214, 21.802], [-18.984, 9.012, 24.501], [-13.175, 8.366, 24.501], [-16.08, 10.305, 24.501], [-18.984, 5.781, 24.501], [-21.889, 7.72, 24.501], [-10.271, 9.659, 24.501], [-13.175, 11.597, 24.501], [-16.08, 7.074, 24.501], [-21.889, 10.951, 24.501], [-10.271, 6.428, 24.501]]}, "run_times": ["search of a film's placings with PET-MAD (112 atoms): 78 s on 16 vCPUs (Intel Xeon).", "r²SCAN+rVV10 relaxation of a slab, 5 runs (40 to 112 atoms): 30 to 260 s each on 16 vCPUs (AMD EPYC, Intel Xeon).", "r²SCAN+rVV10 levels of a slab (112 atoms): 49 s on 16 vCPUs (AMD EPYC)."]}